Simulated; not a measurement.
{"formula": "Ca3Pd7Au2", "space_group": "R-3m", "property": "Bader charges", "method": {"name": "r²SCAN, with Bader's analysis of the density", "program": "our DFT code", "known_error": "In our tests on over 100 crystals, our DFT code's and VASP's mean charges of an element differed by 0.01 e in the median, and by about 0.3 e at most, in perchlorates, where our DFT code's match a calculation with all the electrons."}, "notes": ["Sites are numbered by element in the order of the structure's list, and are given only where an element's atoms differ by 0.05 e or more.", "A Bader charge is not an oxidation state: in a salt it's usually smaller, and in an alloy it also counts how the atoms share the space.", "Our own script averages the atoms' charges, and gives any maximum of the density on a bond between two like atoms of a non-metal or metalloid to those atoms.", "Electrons between the atoms, as in an electride, count as an atom's unless the density has a maximum there.", "The values leave out spin–orbit coupling."], "values": {"mean_charges_e": {"Ca": 1.43, "Pd": -0.48, "Au": -0.46}, "charges_of_unlike_sites_e": {"Ca1": 1.49, "Ca2": 1.39, "Pd1": -0.61, "Pd2": -0.46}, "mean_basin_volumes_Å3": {"Ca": 13.7, "Pd": 20.3, "Au": 21.3}}, "structure": {"cell": {"a": 5.407, "c": 26.756}, "sites": [["Ca", "3a", 0, 0, 0], ["Ca", "6c", 0, 0, 0.1402], ["Pd", "3b", 0, 0, 0.5], ["Pd", "18h", 0.1656, 0.8344, 0.248], ["Au", "6c", 0, 0, 0.3331]], "relaxed_in": "r²SCAN", "starting_structure": "a calculated one from the Alexandria database"}, "ground_state": {"method": "r²SCAN", "program": "our DFT code", "energy_above_hull_meV_per_atom": 0, "magnetic_order": "none"}, "run_times": {"this_property": ["Our DFT code, r²SCAN single point with Bader charges (12 atoms, 500 k-points): 34 s on 4 vCPUs (AMD EPYC)."]}}